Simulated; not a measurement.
{"formula": "NiPdIn4", "space_group": "I4/mcm", "property": "relaxed structure and formation energy", "method": {"name": "r²SCAN", "program": "dft", "known_error": "On alloys and other crystals with few anions or none in our tests, it missed measured formation enthalpies by 0.05 eV per atom and volumes by 1.5% on average. Its competing phases and elements may have used any of our builds. Put on one zero, their energies agreed within 0.13 meV per atom in nine of ten, but about one magnetic run in fifty ended in another state."}, "notes": ["A learned potential took the relaxation's first steps, and DFT finished it. No distortion of lower symmetry was looked for, except any that an order of spins or orbitals brings, so the crystal may be unstable against one.", "The hull is built from a list of measured and predicted phases of these elements, in the same method. Most of those were relaxed by a learned potential and then loosely by DFT, which in a few left the potential's cell as it was.", "In our tests the cohesive energies of 22 transition metals missed by 0.4 eV per atom on average, and a compound carries its elements' errors in proportion.", "The states at the Fermi level are averaged over about 0.1 eV.", "Our list of phases has no other structure of this formula, so none was compared."], "values": {"formation_energy_eV_per_atom": -0.278, "energy_above_hull_meV_per_atom": 72, "cohesive_energy_eV_per_atom": 3.34, "band_gap_eV": 0.0, "states_at_fermi_level_per_eV_per_atom": 0.43, "unenhanced_sommerfeld_coefficient_mJ_per_K2_per_mol_of_atoms": 1.02, "density_g_per_cm3": 8.79, "volume_Å3_per_atom": 19.66, "magnetic_order": "none", "dimensions_of_bonding": 3, "is_polar": false, "nearest_neighbours_Å": {"Ni–In": 2.71, "Pd–In": 2.81}, "neighbours": {"Ni": "8 In at 2.71 Å and 2 Pd at 2.90 Å", "Pd": "8 In at 2.81 Å and 2 Ni at 2.90 Å", "In": "2 Ni at 2.71 Å, 2 Pd at 2.81 Å and 7 In at 3.02 to 3.32 Å"}, "lowest_mixture_of_other_formulas": [{"formula": "Pd3In7", "space_group": "Im-3m", "share_of_atoms": 0.556, "formation_energy_eV_per_atom": -0.458, "structure_is_from": "the Materials Project"}, {"formula": "Ni2In3", "space_group": "P-3m1", "share_of_atoms": 0.333, "formation_energy_eV_per_atom": -0.223, "structure_is_from": "the Materials Project"}, {"formula": "Ni3In7", "space_group": "Im-3m", "share_of_atoms": 0.111, "formation_energy_eV_per_atom": -0.183, "structure_is_from": "the Materials Project"}], "energy_above_that_mixture_meV_per_atom": 72}, "structure": {"cell": {"a": 6.378, "c": 11.6}, "sites": [["Ni", "4a", 0, 0, 0.25], ["Pd", "4c", 0, 0, 0], ["In", "16l", 0.1771, 0.6771, 0.1327]], "relaxed_in": "r²SCAN", "before_relaxation": {"source": "a calculated one from the Alexandria database", "space_group": "I4/mcm", "cell": {"a": 6.408, "c": 11.964}, "sites": [["Ni", "4a", 0, 0, 0.25], ["Pd", "4c", 0, 0, 0], ["In", "16l", 0.1789, 0.6789, 0.1317]]}}, "notes_on_the_results": {"notes": ["The formation energy is relative to ferromagnetic fcc Ni, fcc Pd (ferromagnetic in r²SCAN, unlike the real metal; the moments lower that metal by about 10 meV per Pd atom) and tetragonal In.", "No lower state came from starting with parallel or opposed spins. The first, coarse run had moments, which died in the relaxation."]}, "run_times": {"relaxation_and_ground_state": ["The learned potential PET-OMat, first guess at the structure, which DFT may not use (12 atoms): 9 s on 4 vCPUs (Intel Xeon).", "r²SCAN single point, 8 runs (12 atoms): from 7 s (147 k-points, light settings) to 45 s (147 k-points, spin-polarised, light settings) on 4 vCPUs, summing to 2.5 min.", "r²SCAN single point, 4 runs (24 atoms, 64 k-points, spin-polarised, light settings): 15 to 29 s each on 16 vCPUs, summing to 86 s.", "r²SCAN relaxation, 2 runs (12 atoms, 200 k-points, spin-polarised, 4 steps): 10 to 14 s each on 16 vCPUs (AMD EPYC).", "r²SCAN single point with band energies (12 atoms, 200 k-points, bands at 100 k-points): 7 s on 16 vCPUs (AMD EPYC).", "Together these used 42 vCPU-minutes."]}}